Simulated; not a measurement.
{"formula": "MgPdP", "space_group": "P2_1/m", "property": "Bader charges", "method": {"name": "r²SCAN, with Bader's analysis of the density", "program": "our DFT code", "known_error": "In our tests on over 100 crystals, our DFT code's and VASP's mean charges of an element differed by 0.01 e in the median, and by about 0.3 e at most, in perchlorates, where our DFT code's match a calculation with all the electrons."}, "notes": ["Sites are numbered by element in the order of the structure's list, and are given only where an element's atoms differ by 0.05 e or more.", "A Bader charge is not an oxidation state: in a salt it's usually smaller, and in an alloy it also counts how the atoms share the space.", "Our own script averages the atoms' charges, and gives any maximum of the density on a bond between two like atoms of a non-metal or metalloid to those atoms.", "Electrons between the atoms, as in an electride, count as an atom's unless the density has a maximum there."], "caution": "The crystal's structure or ground state is in some doubt; see the notes after the results.", "structure": {"cell": {"a": 6.404, "b": 3.844, "c": 11.458, "beta": 90.58}, "sites": [["Mg", "2e", 0.019, 0.25, 0.2858], ["Mg", "2e", 0.5294, 0.25, 0.3799], ["Mg", "2e", 0.6525, 0.25, 0.0851], ["Pd", "2e", 0.0278, 0.25, 0.9095], ["Pd", "2e", 0.1614, 0.25, 0.5434], ["Pd", "2e", 0.6596, 0.25, 0.7798], ["P", "2e", 0.2473, 0.25, 0.0834], ["P", "2e", 0.2788, 0.25, 0.7494], ["P", "2e", 0.7734, 0.25, 0.5798]], "relaxed_in": "r²SCAN", "starting_structure": "a calculated one from the Alexandria database"}, "values": {"mean_charges_e": {"Mg": 1.67, "Pd": -0.51, "P": -1.16}, "charges_of_unlike_sites_e": {"Pd1": -0.46, "Pd2": -0.53, "Pd3": -0.52, "P1": -1.04, "P2": -1.4, "P3": -1.03}, "mean_basin_volumes_Å3": {"Mg": 5.7, "Pd": 19.1, "P": 22.1}}, "ground_state": {"method": "r²SCAN", "program": "our DFT code", "energy_above_hull_meV_per_atom": 53, "magnetic_order": "none"}, "notes_on_the_results": {"notes": ["The remaining notes are on the crystal's structure and ground state.", "Another structure of this formula, one from Alexandria in space group P-62m, lies 7 meV per atom below the crystal."]}, "run_times": {"this_property": ["Our DFT code, r²SCAN single point with Bader charges (18 atoms, 324 k-points): 47 s on 16 vCPUs (Intel Xeon)."]}}